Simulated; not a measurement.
{"formula": "La2CoSnO6", "space_group": "C2/m", "property": "refractive index and optical absorption", "method": {"name": "r²SCAN+U by independent particles, moved to HSE06's gap, without excitons, local fields, phonons or spin–orbit coupling", "program": "dft", "known_error": "We have no test on magnets, and in our tests on 54 other crystals with direct gaps over 1.2 eV, it missed the refractive index measured below the gap by 3% on average."}, "notes": ["In a magnet one shift for all transitions is crude, and those within an ion's own shell, which colour many such crystals, are missing. r²SCAN+U misplaces the f levels of La, so the transitions from or to them are unreliable.", "The onsets share the error of HSE06's gap. In our tests on 44 magnetic insulators of 3d metals, HSE06 missed the measured gap, mostly an edge of absorption, by 0.7 eV on average, and was usually too wide.", "The remaining notes are on the crystal's structure and ground state.", "In our tests on oxides, the gap in r²SCAN with a U missed measured ones by 0.5 eV on average, and was about as often too wide as too narrow.", "r²SCAN+U can choose the wrong magnetic order, or give one to a crystal that really has none."], "values": {"refractive_index_at_long_wavelengths": 2.07, "electronic_permittivity": 4.29, "refractive_index_at_589_nm": 2.11, "refractive_index_at_589_nm_by_polarisation": {"perpendicular to the bc plane": 2.09, "along b": 2.1, "along c": 2.15}, "birefringence_at_long_wavelengths": 0.061, "birefringence_at_589_nm": 0.065, "abbe_number": 35, "onset_of_direct_absorption_at_1_per_μm_eV": 4.81, "onset_above_band_gap_eV": 0.6, "onset_of_direct_absorption_at_10_per_μm_eV": 5.36, "direct_absorption_at_589_nm_per_μm": 0, "efficiency_of_an_ideal_solar_cell_0.5_μm_thick_by_direct_absorption_percent": 0.0}, "structure": {"cell": {"a": 9.898, "b": 5.653, "c": 5.701, "beta": 124.74}, "sites": [["La", "4i", 0.2515, 0, 0.7672], ["Co", "2a", 0, 0, 0], ["Sn", "2d", 0, 0.5, 0.5], ["O", "4i", 0.2562, 0, 0.3584], ["O", "8j", 0.0586, 0.2506, 0.8058]], "relaxed_in": "r²SCAN+U (U = 2.3 eV on Co)", "starting_structure": "a calculated one from the Alexandria database"}, "ground_state": {"method": "r²SCAN+U", "program": "dft", "energy_above_hull_meV_per_atom": 13, "magnetic_order": "antiferromagnetic"}, "notes_on_the_results": {"notes": ["Every transition is moved up by 0.88 eV, which makes the least direct gap 4.23 eV, as in HSE06. That is also its band gap, to within 0.02 eV.", "The transition across r²SCAN+U's least direct gap is forbidden or nearly so: its Kane energy 2|p|²/m is under 0.01 eV. The first transition at that point whose mean Kane energy is 1 eV or more lies 2.66 eV higher.", "Direct absorption that is under 1 per μm, but can still matter in a thick piece, begins at the least direct gap of 4.23 eV.", "Some polarisation reaches 1 per μm at 4.46 eV, and at 4.96 eV all of them do, a spread of 0.50 eV. The first polarisation lies at 40° from b and the last at 45° from c, 60° apart. In between, the strongest absorption falls back to 0.73 per μm, at 4.58 eV.", "Up to 11 eV, the mean ε₂, smoothed by 0.1 eV, has peaks of 5.8 at 7.1 eV and 5.9 at 9.9 eV."]}, "run_times": {"this_property": ["HSE06 single point with band energies (20 atoms, 24 k-points, bands at 4 k-points, spin-polarised): 45 s on 16 vCPUs (AMD EPYC).", "r²SCAN+U single point with independent-particle optics (20 atoms, 192 k-points, 205 bands, k·p interpolation between the k-points, spin-polarised): 3.2 min on 16 vCPUs (AMD EPYC).", "r²SCAN+U single point with independent-particle optics (20 atoms, 192 k-points, 1 k-point for the optics, 89 empty bands, spin-polarised): 2.8 min on 16 vCPUs (AMD EPYC).", "Together these used 1.8 vCPU-hours."]}}